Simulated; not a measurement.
{"fragment": "BH2OC(CH3)(CHC(CH3)(O))", "formula": "BC5H9O2", "face": "Cu(111)", "about": "Part of a network of reactions for the thermal atomic layer deposition of Cu on itself. The slab was cut from the crystal at rev-vdW-DF2's lattice (a = 3.608 Å), and is 6.2 Å thick, with its lowest 50% of atoms held. In rev-vdW-DF2's tests of this slab with Cl, CO and an adatom, a finer k-mesh than the energies' moved an energy of adsorption by up to 0.02 eV (1.4%), a wider cell (where the site was the same) by 0.03 eV (2.2%), and more held layers by 0.04 eV (3.0%), where the percentages are of those energies' mean size.", "method": "Plane-wave PAW DFT. rev-vdW-DF2 made the structures and vibrations, from starts that learned potentials proposed, and r²SCAN+rVV10, optB88-vdW and RPBE are single points on those structures. optB88-vdW is close kin to rev-vdW-DF2, so their agreement shows little, and RPBE has no dispersion, so it binds large fragments too weakly. A star marks what is adsorbed. Each fragment is alone in its cell on a clean face, where a film that grows is crowded and rough. Energies are electronic, with no zero-point energy unless they say so. The slab is Cu64, with its lowest 32 atoms held, in a cell of 0.90 nm² by 25 Å, with a dipole correction. Its k-mesh is 2×2 shifted for structures and 4×4 shifted for energies, which are extrapolated from a Gaussian smearing of 0.2 eV. Each energy had a search for lower electronic states. rev-vdW-DF2's also tested for a magnet, and the other methods have spin only where it found one. Free molecules and solids were relaxed in rev-vdW-DF2 too, in cells and meshes of their own, and each method has one cutoff for them and the slab. Atoms count as bonded within 1.22 times the sum of their covalent radii plus 0.1 Å, and hollows of different stacking aren't told apart. Wavenumbers are with the slab held still, so by the reduced mass the stretch of a bond to one of its atoms is too low, by up to about half where that atom is much the lighter.", "search": "The learned potential PET-MAD relaxed 112 starts, which were made by docking it at random sites. It then tried 96 changes to the lowest. Another learned potential relaxed 144 more starts. DFT relaxed 5 of the proposed structures.", "known_errors": ["Against 9 binding energies of H, O and small molecules on Ru, Rh and Ir, derived from measurements, the mean absolute error was 0.33 eV (29% of the mean size) in rev-vdW-DF2, 0.49 (43%) in r²SCAN+rVV10, 0.33 (29%) in optB88-vdW and 0.29 (25%) in RPBE. In rev-vdW-DF2, all of them were too strong. RPBE's error is mostly that of NH₃ and two alkanes, which it binds too weakly or not at all. In rev-vdW-DF2, 7 differences between them of over 0.2 eV (0.61 on average) were 25% off, and 100% had the right sign. So rev-vdW-DF2 missed our pass mark (0.2 eV and 25%, with differences under 50% off and 85% right in sign). Trends between faces are barely tested. No measured case had a halogen, a precursor or a large ligand, or was on Mo or a compound.", "A random 75 early fragments were searched again, about three times as hard and from another seed. In rev-vdW-DF2 that found a state over 0.1 eV lower (3% of a mean formation energy) in 6 of them, by at most 0.8 eV. The larger ones among them had had about 50 to 65 starts on PET-MAD, where later ones have 112."], "first_starts_that_became_something_else_on_PET-MAD": {"cyclo[BH2OC(CH3)CHC(CH3)O]*": 4}, "in_rev-vdW-DF2": {"bonded": "B to 3 Cu; H to 1 Cu; O to 1 Cu", "bonds_to_the_slab_Å": {"B1–Cu(s)": [2.2, 2.21, 2.34], "H3–Cu(s)": [1.81], "O17–Cu(s)": [2.03]}, "own_bonds_Å": {"B1–H2": 1.24, "B1–H3": 1.26, "B1–O4": 1.45, "O4–C5": 1.33, "C5–C6": 1.49, "C5–C10": 1.38, "C10–C12": 1.43, "C12–C13": 1.51, "C12–O17": 1.27}, "bader_charge_e": -0.47, "bader_charges_e": {"B1": 1.46, "O4": -1.31, "C5": 0.6, "C6": 0.01, "C10": -0.04, "C12": 0.84, "C13": -0.01, "O17": -1.14}, "work_function_eV": {"clean": 5.02, "with_it": 3.96}, "d_band_centre_of_the_bonded_atoms_when_clean_eV": -2.44, "largest_move_of_a_slab_atom_Å": 0.11, "wavenumbers_cm-1": "36 51 69 82 94 115 139 176 193 217 225 284 339 364 403 489 499 557 608 624 776 787 914 936 969 988 992 1001 1011 1032 1095 1184 1232 1329 1343 1352 1398 1407 1416 1425 1463 1562 2097 2226 2869 2885 2972 2987 3041 3050 3104", "poses_and_their_eV_above_it_on_the_structures_mesh": [["B to 3 Cu; H to 1 Cu; O to 1 Cu", 0.0], ["B to 3 Cu; H to 1 Cu; O to 1 Cu", 0.05], ["B to 3 Cu; H to 1 Cu; O to 1 Cu", 0.15]], "structure_Å": "B1 0.00 0.00 1.74; H2 -1.00 0.70 1.98; H3 1.08 0.63 1.89; O4 0.10 -1.28 2.42; C5 -0.84 -1.94 3.09; C6 -2.08 -1.22 3.48; H7 -1.85 -0.26 3.97; H8 -2.70 -1.84 4.14; H9 -2.68 -0.99 2.58; C10 -0.63 -3.27 3.41; H11 -1.38 -3.73 4.05; C12 0.44 -4.11 2.98; C13 0.52 -5.52 3.52; H14 0.26 -6.21 2.70; H15 -0.16 -5.70 4.36; H16 1.55 -5.74 3.81; O17 1.32 -3.76 2.14; Cu(s) 1.30 0.65 0.09; Cu(s) -0.02 -1.53 -0.03; Cu(s) -1.31 0.65 0.09; Cu(s) 1.27 -3.75 0.11"}, "run_times": ["a search for a fragment's poses with the learned potential PET-MAD (81 atoms): 666 s on 16 vCPUs (AMD EPYC).", "relaxations with a learned potential, and not DFT (81 atoms): 40 s on one shared H100.", "rev-vdW-DF2 relaxation of a slab, 6 runs (64 to 81 atoms): 33 to 528 s each on 16 vCPUs (AMD EPYC, Intel Xeon).", "rev-vdW-DF2 single point on a slab, with a search for lower electronic states, 3 runs (64 to 81 atoms): 22 to 484 s each on 16 vCPUs (AMD EPYC, Intel Xeon).", "r²SCAN+rVV10 single point on a slab, with a search for lower electronic states, 2 runs (64 to 81 atoms): 210 to 244 s each on 16 vCPUs (AMD EPYC).", "optB88-vdW single point on a slab, with a search for lower electronic states, 2 runs (64 to 81 atoms): 73 to 269 s each on 16 vCPUs (Intel Xeon).", "RPBE single point on a slab, with a search for lower electronic states, 2 runs (64 to 81 atoms): 50 to 68 s each on 16 vCPUs (AMD EPYC).", "rev-vdW-DF2 force constants of an adsorbate by finite differences in the DFT code, 3 runs (81 atoms): 700 to 2,368 s each on 16 vCPUs (AMD EPYC, Intel Xeon)."]}